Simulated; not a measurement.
{"formula": "La3MgAlS7", "space_group": "P6_3", "property": "surface energy and band edges", "of": {"face": "(1 1 -2 1)", "terminations": ["S, with S at 0.13 Å and Al at 0.32 Å beneath it as cut", "MgS, with S at 0.24 Å beneath it as cut"]}, "method": {"name": "r²SCAN on a slab", "program": "dft"}, "notes": ["The cut breaks 12.7 La–S (2.87 to 3.58 Å), 3.5 Mg–S (2.57 to 2.62 Å) and 0.7 Al–S (2.25 Å) bonds per nm², for the two new faces together.", "The slab's two sides differ, so its energy and stress are their means, and any pair of numbers is in the order of the terminations.", "The slab is bare and stoichiometric. A learned potential (PET-OMat) chose its cut.", "The remaining notes are on the crystal's structure and ground state.", "The gap in r²SCAN is typically 20 to 30% too narrow, by our tests."], "caution": "Some of these results are doubtful; see the notes after them.", "values": {"mean_surface_energy_J_per_m2": null, "ionisation_energy_eV": null, "electron_affinity_eV": null}, "structure": {"cell": {"a": 10.251, "c": 6.116}, "sites": [["La", "6c", 0.1396, 0.376, 0], ["Mg", "2a", 0, 0, 0.2909], ["Al", "2b", "1/3", "2/3", 0.4201], ["S", "2b", "1/3", "2/3", 0.7834], ["S", "6c", 0.0886, 0.234, 0.5473], ["S", "6c", 0.1031, 0.5833, 0.2743]], "relaxed_in": "r²SCAN", "starting_structure": "a calculated one from the Materials Project", "slab": {"atoms": 120, "thickness_A": 19.6, "surface_cell": {"a": 11.94, "b": 11.94, "gamma": 96.1}}}, "ground_state": {"method": "r²SCAN", "program": "dft", "energy_above_hull_meV_per_atom": 0, "magnetic_order": "none"}, "notes_on_the_results": {"notes": ["As cut, the slab has an electric field inside, from a polar cut or from charge that passes between its sides, and it wasn't relaxed. Another termination of this face needn't have one. Such a field tilts a slab's levels, and makes its energy depend on its thickness. So its figures are unreliable, and none is given as a value."], "on_the_method": {"known_error": "None applies, since it gives no value."}}, "run_times": {"this_property": ["The learned potential PET-OMat, first guess at the structure, which DFT may not use (24 atoms): 8 s on 4 vCPUs (Intel Xeon).", "The learned potential PET-OMat, screening and relaxations of candidate slabs, 5 runs (at most 128 atoms): from 66 s (1 face) to 11 min (13 faces) on 16 vCPUs, summing to 18 min.", "r²SCAN relaxation in a fixed cell (48 atoms, 3 k-points, cell with vacuum, 5 steps): 2.5 min on 4 vCPUs (Intel Xeon Platinum 8488C).", "r²SCAN relaxation in a fixed cell, 4 runs (cell with vacuum): from 34 s (48 atoms, 6 k-points, 5 steps) to 61 s (72 atoms, 6 k-points, 6 steps) on 16 vCPUs (AMD EPYC), summing to 3.4 min.", "r²SCAN relaxation in a fixed cell (48 atoms, 6 k-points, cell with vacuum, 5 steps): 5 s on one H100 GPU.", "r²SCAN single point, 8 runs: from 18 s (24 atoms, 16 k-points) to 89 s (48 atoms, 8 k-points, cell with vacuum) on 4 vCPUs, summing to 6.5 min.", "r²SCAN single point, 12 runs: from 21 s (48 atoms, 4 k-points, cell with vacuum) to 12 min (120 atoms, 25 k-points, cell with vacuum) on 16 vCPUs (AMD EPYC), summing to 25 min.", "r²SCAN single point with band energies, 3 runs (72 atoms, 8 k-points, bands at 14 k-points, cell with vacuum): 1.7 to 2.4 min each on 16 vCPUs (AMD EPYC), summing to 6.0 min.", "r²SCAN single point with band energies, 2 runs (24 atoms, bands at 1 k-point): 19 s (16 k-points) and 25 s (36 k-points) on 4 vCPUs (AMD EPYC).", "HSE06 single point with band energies (24 atoms, 36 k-points, bands at 1 k-point): 58 s on 32 vCPUs (AMD EPYC).", "HSE06 single point, 3 runs (48 atoms, cell with vacuum): from 9.0 min (2 k-points) to 17 min (4 k-points) on 16 vCPUs (AMD EPYC), summing to 43 min.", "Together these used 27 vCPU-hours and 5 s of an H100.", "These runs were for 6 cuts of its faces together."]}}